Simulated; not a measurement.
{"formula": "C18H42O2OsP2", "space_group": "P-1", "property": "orbital make-up of the electronic states", "method": {"name": "r²SCAN+rVV10, with Löwdin's projections of the states", "program": "our DFT code", "known_error": "In our tests on 61 crystals, our DFT code and VASP agreed within 0.05 eV on a centre and 1 point on a share nine times in ten, but another choice of orbitals often changes a share by 10 to 60% of itself, and typically moves a centre by 0.1 eV, or by 0.3 for an early metal's d and 0.7 for a metal's p."}, "notes": ["Our DFT code projects the states on free atoms' orbitals, made orthogonal by Löwdin's method, and our own script averages over energy, so counts and shares are approximate.", "A shell's centre is the mean energy of the middle 80% of its filled states, over all its element's atoms, and its marks are the means around their 10% and 90% points. Its count includes its share of the bonds, so a formally empty shell has one too.", "What a shell has below the lowest energy that is counted, as in the 2s bands of N, O and F, is left out, so its count can be short.", "Energies are from the valence-band top, and states are counted down to −12 eV. A shell may have gaps between its marks, so its centre is a mean and needn't be a level. Weight in a distant band can pull a mark far out, and the centre too.", "The shares of the highest filled and the lowest empty state are means over any states that are degenerate with them. Those within 0.3 eV can differ, since a flatter band nearby can outweigh that state.", "The rest of the states lies in shells that aren't named, such as most elements' outer s, or in no orbital, as between the atoms. Most metals' empty p shells aren't projected on, so their neighbours' counts and shares take in part of that weight.", "These states are calculated without spin–orbit coupling, which would split Os 5d.", "The remaining notes are on the crystal's structure and ground state.", "In a crystal of molecules, the gap in r²SCAN+rVV10 was typically 35 to 45% narrower than by G₀W₀ in our tests.", "With spin–orbit coupling a gap in r²SCAN+rVV10 is usually too narrow, so it needn't be nearer the real one than the gap without."], "values": {"filled_shells": {"Os 5d": {"electrons_per_atom": 6.1, "centre_eV": -2.23, "lower_mark_eV": -5.5, "upper_mark_eV": 0.0}, "H 1s": {"electrons_per_atom": 0.7, "centre_eV": -5.33, "lower_mark_eV": -9.1, "upper_mark_eV": -3.3}, "C 2p": {"electrons_per_atom": 3.1, "centre_eV": -5.28, "lower_mark_eV": -8.0, "upper_mark_eV": -3.2}, "P 3p": {"electrons_per_atom": 2.7, "centre_eV": -3.99, "lower_mark_eV": -8.8, "upper_mark_eV": -0.9}, "O 2p": {"electrons_per_atom": 4.7, "centre_eV": -3.16, "lower_mark_eV": -5.5, "upper_mark_eV": -1.5}}, "shares_within_0.3_eV_of_the_valence_band_top_percent": {"Os 5d": 73, "O 2p": 2, "C 2p": 2, "P 3p": 1, "H 1s": 1, "the rest": 21}, "shares_within_0.3_eV_of_the_conduction_band_bottom_percent": {"Os 5d": 50, "O 2p": 45, "C 2p": 2, "H 1s": 1, "the rest": 2}, "shares_of_the_highest_filled_state_percent": {"Os 5d": 73, "O 2p": 2, "C 2p": 2, "P 3p": 1, "the rest": 21}, "shares_of_the_lowest_empty_state_percent": {"Os 5d": 50, "O 2p": 45, "C 2p": 2, "H 1s": 1, "the rest": 2}}, "structure": {"cell": {"a": 7.666, "b": 7.69, "c": 9.132, "alpha": 98.45, "beta": 91.36, "gamma": 100.7}, "sites": [["Os", "1a", 0, 0, 0], ["H", "2i", 0.0623, 0.4363, 0.4006], ["H", "2i", 0.0748, 0.7451, 0.4492], ["H", "2i", 0.0965, 0.0155, 0.641], ["H", "2i", 0.1337, 0.5781, 0.1802], ["H", "2i", 0.1219, 0.5758, 0.9292], ["H", "2i", 0.1572, 0.4351, 0.666], ["H", "2i", 0.1734, 0.1655, 0.4485], ["H", "2i", 0.2428, 0.4026, 0.1054], ["H", "2i", 0.267, 0.8995, 0.426], ["H", "2i", 0.2806, 0.1579, 0.2791], ["H", "2i", 0.2846, 0.712, 0.5108], ["H", "2i", 0.319, 0.407, 0.7948], ["H", "2i", 0.3354, 0.5549, 0.2645], ["H", "2i", 0.354, 0.3371, 0.4266], ["H", "2i", 0.3374, 0.8421, 0.0477], ["H", "2i", 0.374, 0.5678, 0.6754], ["H", "2i", 0.3602, 0.1083, 0.8231], ["H", "2i", 0.4106, 0.1371, 0.6386], ["H", "2i", 0.435, 0.6496, 0.0117], ["H", "2i", 0.4693, 0.956, 0.7131], ["H", "2i", 0.4798, 0.8178, 0.8992], ["C", "2i", 0.1128, 0.3558, 0.3079], ["C", "2i", 0.1882, 0.9235, 0.6524], ["C", "2i", 0.2105, 0.4803, 0.2081], ["C", "2i", 0.216, 0.6465, 0.8592], ["C", "2i", 0.2034, 0.8129, 0.5019], ["C", "2i", 0.2369, 0.2471, 0.3694], ["C", "2i", 0.2687, 0.5069, 0.7409], ["C", "2i", 0.3675, 0.038, 0.7113], ["C", "2i", 0.3762, 0.7463, 0.9601], ["P", "2i", 0.0803, 0.798, 0.7945], ["O", "2i", 0.0063, 0.1658, 0.8879]], "relaxed_in": "r²SCAN+rVV10", "starting_structure": "a measured one from the Crystallography Open Database"}, "ground_state": {"method": "r²SCAN+rVV10", "program": "our DFT code", "energy_above_hull_meV_per_atom": 116, "magnetic_order": "none"}, "run_times": {"this_property": ["Our DFT code, r²SCAN+rVV10 single point with density of states (65 atoms, 48 k-points, 384-point k-mesh for the density of states): 1.9 min on 16 vCPUs (AMD EPYC)."]}}